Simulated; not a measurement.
{"title": "A matched pair for the selective deposition of Mo: MoOF₄, with no inhibitor, on oxidised Co and on SiO₂", "precursor": "MoOF₄ [tetrafluorooxomolybdenum]", "co-reactant": "H₂ [hydrogen]", "series": ["Selective deposition: MoOF₄ [tetrafluorooxomolybdenum], with no inhibitor, on two surfaces. The first is each member in turn, and the second is amorphous SiO₂ with 4.1 OH per nm²", "Selective deposition: each precursor, with no inhibitor, on two surfaces. The first is wurtzite CoO(0001) with 5.7 bridging OH per nm² (a model of cobalt's native oxide), and the second is amorphous SiO₂ with 4.1 OH per nm²"], "method": "Plane-wave PAW DFT, on periodic slabs. Learned potentials quenched any glass and proposed the poses and paths, and r²SCAN+rVV10 refined the lowest, so it gives the structures, bond lengths and charges. The other functionals' energies are single points on those structures, with hybrids only where the slab has a gap. A lower pose or path may exist, and only a few sorts of first reaction were searched.", "known_errors": "Such calculations failed our test of whether they predict a measured selectivity. A kinetic rule, which we fixed beforehand, turned their energies into a call of growth on one surface, on the other, or with no selectivity. It was right for 22 of 50 published cases (44%), where always saying “no selectivity” is right for 25. Of the 25 selective cases it got 6 and had 3 backwards, and it called 9 of the other 25 selective. Where all the functionals agreed it was right for 19 of 38. On 24 further cases it got 11, as does that same guess. This tests the slabs, the energies and that rule together, and says nothing of any one energy's accuracy. The simpler comparisons of rates that are given here weren't tested themselves, and neither they nor the methods' agreement should be read as a forecast of whether or where a film grows. Each surface is one small, ideal patch, which is taken to stay as it is. A rate is that of the most reactive site that was found, however scarce, so a face with few such sites can seem as reactive as one with many. Steps, grain boundaries, dirt, later reactions, the precursor's decomposition in the gas and the growth of nuclei are left out, so a ratio of first steps' rates isn't a film's selectivity. This method's transition states missed our check against measurements: r²SCAN+rVV10 put 18 of 19, mostly of small molecules on silicon and metals, lower against the gas than experiments do, and was off by 0.38 eV on average (76% of their mean size, or 3.7 decades in a rate at 250 °C), and rev-vdW-DF2 by 0.30 eV (59%). A second check judged r²SCAN+rVV10's mean errors by pass marks that we fixed beforehand. Its measurements are mostly of small molecules, and its desorptions mostly of weakly bound ones, near 200 K. The 55 free-energy barriers to desorption from metals were 22% off, mostly too high, which passes, but is no better than guessing one value for all (rev-vdW-DF2 was 30% off, mostly too low, and misses). Without Au and Ag r²SCAN+rVV10's error is 32%, which would miss. The 31 on bare oxides and graphite were 18% off, which passes (rev-vdW-DF2 was 29% off, and misses). The 20 prefactors of desorption were 1.5 decades off, mostly too high, which only just passes, but is no better than guessing one value for all. The 16 free-energy barriers to a first reaction on metals were 26% off, mostly too low, which misses (rev-vdW-DF2 was 26% off, mostly too low, and misses). The 14 free-energy barriers to a layer's decomposition on metals were 51% off, mostly too high, which misses, and is no better than guessing one value for all (rev-vdW-DF2 was 50% off, and misses). The worst was four times too high, in a perfect layer that left its fragments no free site, and 3 more layers gave no value. The 10 chances that a precursor reacts at a collision were 4.2 decades off, too high in 8, which misses, and is no better than guessing one value for all (rev-vdW-DF2 was 4.0 decades off, too high in 8, and misses). About half of those references are our estimates from the dose that saturates a face, whereas the calculation is for its best site. The 12 chances that H₂ or CH₄ reacts at a collision with a metal were 1.6 decades off, too high in 12, which passes (rev-vdW-DF2 was 1.0 decades off, too high in 10, and passes). The 43 full layers' densities were 27% off, which misses. On metals the outcome was right for 42 of 43 molecules that react on heating, and 18 of 27 that leave whole, which misses. Another 5 of its slowest cases hadn't ended. No rate was checked for a precursor of Mo, Ru or Hf, on a native oxide, or for any precursor on a layer. On the cobalt oxide, rev-vdW-DF2 and optB88-vdW nearly close the slab's gap (to 0.1 and 0.2 eV, against 0.9 in r²SCAN+rVV10 and 2.6 in HSE06-D3(BJ)), so their values there deserve less trust. For two layers' loss by heat they put the products 0.4 to 1.1 eV (18 to 36%) below r²SCAN+rVV10's, where HSE06-D3(BJ) put them 0.3 eV above. The SiO₂ slab isn't in its lowest form. The values here count from the slab as it was prepared, unless they say otherwise.", "definitions": "Energies are electronic ones, in eV, with no zero-point term. A binding energy, a top and a reaction energy count from the surface and the molecule apart, and are negative where they lie lower. A reaction's top is its highest saddle, or what stands in for one, and its products may lie higher still. Its barrier is that top above the whole molecule's bound state, as it's given. No barrier was searched between that state and the gas or a path's start, so the desorption barrier is taken as the binding's size. A reaction's values are those of the site where its path was followed, and its product may lie lower at another. A table of the fastest reaction's rates takes each method's own fastest at each temperature. A star marks what is bound to the surface, and ·H a molecule or ligand that has taken up a hydrogen.", "rates": {"about": "Rates are by transition-state theory, from each named method's energies on r²SCAN+rVV10's structures, with a value for each temperature. The spread is the range of the methods' logarithms. rev-vdW-DF2 and optB88-vdW are close kin, so their agreement shows little. Gases are ideal, with their translation, rigid rotation, symmetry number and spin. Calculated vibrations are r²SCAN+rVV10's harmonic ones, of the whole molecule and of the surface's light atoms that it engages. A small imaginary one counts as real, and any under 50 cm⁻¹ is raised to that. Estimated vibrations come from a rule of ours, which turns a gas's rigid motions into soft vibrations and is fitted to calculated ones, so their prefactors are only typical ones. On 919 calculated states, most of them outside that fit, it misses the free energy's thermal part by 12% on average (about 13-fold in a rate at 280 °C), and by far more with bulky ligands, so it's shifted to match a like calculated state where there is one. Where H₂ meets a precursor's fragment, the estimate for a top or an added product is instead the median of the like calculated ones, which misses those by 7% on average. Every site is taken to cover 0.2 nm², to match the calculated one, to ignore its neighbours and to trap each molecule that strikes it while it's empty. Desorption follows from that by detailed balance. “At once” marks a constant over kT/h, about 10¹³ s⁻¹, where this theory fails and no spread is given. A reaction's rate is how fast an unreacted site is converted for good, if that were its only reaction. A product can fall back until its by-product leaves, or until a further step uses it up, which is assumed to take a second. Only the time that a site spends unreacted is counted, so a rate can exceed that step's. The rate includes the wait for a molecule, so it can't exceed the collisions, and methods that all reach that limit may still differ on the barrier. Tunnelling, other conformers and a weakly bound molecule's free gliding are left out, so the spread isn't the whole error. These are single steps on an ideal face, and not rates of growth.", "celsius": [250, 400, 550], "pressures_Pa": {"co-reactant": 100}}, "surfaces": {"oxidised Co": {"is": "wurtzite CoO(0001) with 5.7 bridging OH per nm² (a model of cobalt's native oxide)", "note": "A real native oxide is disordered, has the metal beneath it, and is closer to Co(OH)₂ and rock-salt CoO, whose Co has six bonds. Wurtzite stands in for those because a rock-salt slab had several orbital states within about 0.1 eV, between which repeated runs differed. No Hubbard U is applied to Co.", "slab's_band_edges_from_the_vacuum_eV": {"r²SCAN+rVV10": {"highest_filled": -4.19, "lowest_empty": -3.25}, "HSE06-D3(BJ)": {"highest_filled": -5.26, "lowest_empty": -2.65}}}, "SiO₂": {"is": "amorphous SiO₂ with 4.1 OH per nm²", "note": "This is one patch of 1.5 nm² of one glass, whose sites differ from each other and from other patches'. It has strained small rings, and hollows about 5 Å deep.", "slab's_band_edges_from_the_vacuum_eV": {"r²SCAN+rVV10": {"highest_filled": -8.15, "lowest_empty": -1.93}, "HSE06-D3(BJ)": {"highest_filled": -9.09, "lowest_empty": -1.75}}}}, "precursor_on_the_clean_surfaces": {"oxidised Co": {"cell": "1.40 nm², 120 atoms before the gas, 1×1 k-points and 570 eV", "doubts": ["Some of these results are doubtful; see the notes after them."], "whole_molecule": {"held_by": "1 bond between its Mo and the face's O, 1 bond between its O and the face's Co, 1 bond between its F and the face's Co, 1 hydrogen bond between its F and the face's H and 1 hydrogen bond between its O and the face's H", "shortest_distances_Å": {"its Mo to the face's O": 1.78, "its O to the face's Co": 1.92, "its F to the face's Co": 1.94}, "its_most_stretched_bond": "Mo–F, by 12%", "bader_charge_of_the_bound_molecule_e": -0.69, "binding_energy_eV": {"r²SCAN+rVV10": -2.86, "rev-vdW-DF2": -2.55, "optB88-vdW": -2.74, "HSE06-D3(BJ)": -2.83, "spread": "0.31 eV (11%)"}, "vibrations": "calculated", "desorption": {"log10_prefactor_per_second_at_400_C": 17.4, "log10_rate_constant_per_second": {"r²SCAN+rVV10": [-9.0, -3.1, 0.6], "rev-vdW-DF2": [-6.0, -0.8, 2.5], "optB88-vdW": [-7.8, -2.2, 1.4], "HSE06-D3(BJ)": [-8.7, -2.9, 0.8], "spread": [3.0, 2.3, 1.9]}}}, "fastest_reaction_by_r²SCAN+rVV10_at_400_C": {"equation": "MoOF₄ → MoOF₃* + F*", "doubts": ["Some of these results are doubtful; see the notes after them."], "sort": "scission of its Mo–F bond", "lengths_at_its_top_Å": {"Mo–F, parting": 2.79, "Mo–O, forming": 1.78, "F–Co, forming": 2.02}, "bader_charge_of_the_gas's_atoms_at_its_end_e": -1.0, "reaction_energy_eV": {"r²SCAN+rVV10": -2.85, "rev-vdW-DF2": -2.4, "optB88-vdW": -2.59, "HSE06-D3(BJ)": -2.48, "spread": "0.45 eV (16%)"}, "vibrations": "calculated", "log10_prefactor_per_second_at_400_C": 13.0, "notes_on_the_results": {"doubts": ["By r²SCAN+rVV10 at 400 °C its product mostly falls back, so its rate rests on the assumed further step, and would be higher if that is quicker."]}}, "other_reactions": [{"equation": "O–H* + MoOF₄ → O–MoF₄(OH)*", "doubts": ["Some of these results are doubtful; see the notes after them."], "r²SCAN+rVV10": {"reaction_energy_eV": -2.36}, "notes_on_the_results": {"doubts": ["At 400 °C its product mostly falls back.", "Its reaction energy is that of a lower form of the product, to which no way was calculated."]}}], "notes_on_the_results": {"doubts": ["The face has rearranged under the bound molecule, in that 2 of its Co–O and 1 of its O–H bonds parted. The binding includes that, and no barrier to it was searched for."]}}, "SiO₂": {"cell": "1.45 nm², 101 atoms before the gas, 1×1 k-points and 570 eV", "whole_molecule": {"held_by": "1 bond between its Mo and the face's O and 1 hydrogen bond between its F and the face's H", "shortest_distances_Å": {"its Mo to the face's O": 2.35, "its F to the face's H": 1.87}, "its_most_stretched_bond": "Mo–F, by 3%", "bader_charge_of_the_bound_molecule_e": -0.07, "binding_energy_eV": {"r²SCAN+rVV10": -1.06, "rev-vdW-DF2": -0.86, "optB88-vdW": -0.98, "HSE06-D3(BJ)": -0.99, "ωB97M-V": -1.02, "spread": "0.20 eV (19%)"}, "vibrations": "calculated", "desorption": {"log10_prefactor_per_second_at_400_C": 17.1, "log10_rate_constant_per_second": {"r²SCAN+rVV10": [8.1, 10.2, 11.4], "rev-vdW-DF2": [10.1, 11.7, 12.7], "optB88-vdW": [8.9, 10.7, 11.9], "HSE06-D3(BJ)": [8.8, 10.7, 11.8], "ωB97M-V": [8.5, 10.4, 11.6], "spread": [2.0, 1.5, 1.3]}}}, "fastest_reaction_by_r²SCAN+rVV10_at_400_C": {"equation": "O–H* + MoOF₄ → O–MoOF₃* + HF", "sort": "exchange of its F with the face's O–H", "lengths_at_its_top_Å": {"O–H, parting": 1.03, "H–F, forming": 1.41, "Mo–O, forming": 2.06}, "reaction_energy_with_the_by_product_in_the_gas_eV": {"r²SCAN+rVV10": -0.51, "rev-vdW-DF2": -0.34, "optB88-vdW": -0.46, "HSE06-D3(BJ)": -0.55, "ωB97M-V": -0.55, "spread": "0.21 eV (41%)"}, "desorption_barrier_of_the_by_product_eV": {"r²SCAN+rVV10": 0.29, "rev-vdW-DF2": 0.25, "optB88-vdW": 0.25, "HSE06-D3(BJ)": 0.2, "ωB97M-V": 0.18, "spread": "0.11 eV (38%)"}, "vibrations": "calculated", "log10_prefactor_per_second_at_400_C": 12.5}, "other_reactions": [{"equation": "O–H* + MoOF₄ → O–MoF₄(OH)*", "r²SCAN+rVV10": {"reaction_energy_eV": -0.4}, "notes_on_the_results": {"doubts": ["At 400 °C its product mostly falls back."]}}, {"equation": "MoOF₄ → MoOF₃* + F*, opening one of the face's Si–O bonds", "r²SCAN+rVV10": {"reaction_energy_eV": -1.48}, "notes_on_the_results": {"doubts": ["At 400 °C its product mostly falls back."]}}]}}, "co_reactant_on_the_clean_surface": {"oxidised Co": {"cell": "1.40 nm², 120 atoms before the gas, 1×1 k-points and 540 eV", "whole_molecule": {"held_by": "no bond or hydrogen bond, going by distances", "shortest_distances_Å": {"its H to the face's Co": 2.86}, "bader_charge_of_the_bound_molecule_e": -0.01, "binding_energy_eV": {"r²SCAN+rVV10": -0.11, "rev-vdW-DF2": -0.05, "optB88-vdW": -0.08, "HSE06-D3(BJ)": -0.12, "spread": "0.07 eV (64%)"}, "vibrations": "calculated", "desorption": {"log10_rate_constant_per_second": {"r²SCAN+rVV10": [12.9, 12.9, 12.9], "rev-vdW-DF2": ["at once", "at once", 13.2], "optB88-vdW": ["at once", 13.1, 13.0], "HSE06-D3(BJ)": [12.8, 12.8, 12.8], "spread": [null, null, 0.4]}}}, "fastest_reaction_by_r²SCAN+rVV10_at_400_C": {"equation": "OH* + H₂ → H* + H₂O (one of its paths)", "doubts": ["Some of these results are doubtful; see the notes after them."], "sort": "condensation of its H–H with the face's O–H group", "lengths_at_its_top_Å": {"H–O, forming": 1.74, "Co–H, forming": 1.81}, "barrier_eV": {"r²SCAN+rVV10": 0.41, "rev-vdW-DF2": 0.33, "optB88-vdW": 0.36, "HSE06-D3(BJ)": 0.44, "spread": "0.11 eV (27%)"}, "top_eV": {"r²SCAN+rVV10": 0.3, "rev-vdW-DF2": 0.28, "optB88-vdW": 0.28, "HSE06-D3(BJ)": 0.32, "spread": "0.04 eV (13%)"}, "reaction_energy_with_the_by_product_in_the_gas_eV": {"r²SCAN+rVV10": 0.99, "rev-vdW-DF2": 0.51, "optB88-vdW": 0.64, "HSE06-D3(BJ)": 0.97, "spread": "0.48 eV (48%)"}, "desorption_barrier_of_the_by_product_eV": {"r²SCAN+rVV10": 1.15, "rev-vdW-DF2": 0.73, "HSE06-D3(BJ)": 1.19}, "vibrations": "calculated and estimated", "notes_on_the_results": {"doubts": ["Its top has no imaginary vibration among the atoms that were moved, so it's very flat, or needs more of the face to move."]}}, "log10_rate_of_the_fastest_reaction_per_site_per_second": {"r²SCAN+rVV10": [-0.5, 0.8], "rev-vdW-DF2": [0.9, 1.8, 2.4], "optB88-vdW": [0.5, 1.6, 2.3], "HSE06-D3(BJ)": [-2.5, -0.4, 0.9]}, "other_reactions": [{"equation": "H₂ → H* + H*", "r²SCAN+rVV10": {"top_eV": 0.29, "reaction_energy_eV": -0.16}, "notes_on_the_results": {"doubts": ["At 400 °C its product mostly falls back."]}}, {"equation": "OH* + H₂ → H* + H₂O (one of its paths)", "doubts": ["Some of these results are doubtful; see the notes after them."], "r²SCAN+rVV10": {"top_eV": 0.2, "reaction_energy_with_the_by_product_in_the_gas_eV": 1.33, "the_same_with_the_product_settled_to_a_lower_form_which_the_rates_do_not_use_eV": 0.99}, "notes_on_the_results": {"doubts": ["Its rate has the by-product leave before the product takes its settled form. If the two go together, the reaction may last more readily than its rate says, by up to 3.2 decades in r²SCAN+rVV10 at 250 °C."]}}]}}, "co_reactant_on_what_the_precursor_leaves_at_250_C": {"oxidised Co": {"cell": "1.40 nm², 126 atoms before the gas, 1×1 k-points and 570 eV", "doubts": ["Some of these results are doubtful; see the notes after them."], "whole_molecule": {"held_by": "no bond or hydrogen bond, going by distances", "shortest_distances_Å": {"its H to the face's F": 2.37}, "bader_charge_of_the_bound_molecule_e": 0.0, "binding_energy_eV": {"r²SCAN+rVV10": -0.1, "rev-vdW-DF2": -0.09, "optB88-vdW": -0.11, "HSE06-D3(BJ)": -0.11, "spread": "0.02 eV (20%)"}, "vibrations": "calculated", "desorption": {"log10_prefactor_per_second_at_400_C": 12.7, "log10_rate_constant_per_second": {"r²SCAN+rVV10": [12.9, 12.8, 12.8], "rev-vdW-DF2": [12.9, 12.9, 12.8], "optB88-vdW": [12.7, 12.7, 12.7], "HSE06-D3(BJ)": [12.7, 12.7, 12.7], "spread": [0.2, 0.2, 0.1]}}}, "fastest_reaction_by_r²SCAN+rVV10_at_400_C": {"equation": "MoOF₃* + H₂ → MoHOF₂* + HF", "doubts": ["Some of these results are doubtful; see the notes after them."], "sort": "transfer of its hydrogen to the fragment's F", "lengths_at_its_top_Å": {"H–H, parting": 0.76, "H–F, forming": 1.92, "Mo–H, forming": 2.3}, "reaction_energy_with_the_by_product_in_the_gas_eV": {"r²SCAN+rVV10": 1.57, "rev-vdW-DF2": 1.49, "optB88-vdW": 1.57, "HSE06-D3(BJ)": 1.21, "spread": "0.36 eV (23%)"}, "the_same_with_the_product_settled_to_a_lower_form_which_the_rates_do_not_use_eV": {"r²SCAN+rVV10": 1.28, "rev-vdW-DF2": 1.13, "optB88-vdW": 1.22, "HSE06-D3(BJ)": 0.86, "spread": "0.42 eV (33%)"}, "vibrations": "calculated", "log10_prefactor_per_second_at_400_C": 11.8, "notes_on_the_results": {"doubts": ["Another proposed path, which might be lower, came to nothing in DFT.", "The total spin changes on its way, and that crossing wasn't calculated.", "One of its bonds parts where no saddle was located, so its saddle is that of another stage.", "Its rate has the by-product leave before the product takes its settled form. If the two go together, the reaction may last more readily than its rate says, by up to 2.6 decades in r²SCAN+rVV10 at 250 °C."]}}, "other_reactions": [{"equation": "MoOF₃* + H₂ → MoHF₃(OH)*", "r²SCAN+rVV10": {"reaction_energy_eV": 0.84}, "notes_on_the_results": {"doubts": ["At 400 °C its product mostly falls back."]}}], "notes_on_the_results": {"doubts": ["D3's coefficients for Mo switch near these structures, by a step of about 0.08 eV for each such atom, so HSE06-D3(BJ)'s values are less sure."]}}, "SiO₂": {"cell": "1.45 nm², 105 atoms before the gas, 1×1 k-points and 570 eV", "whole_molecule": {"held_by": "no bond or hydrogen bond, going by distances", "shortest_distances_Å": {"its H to the face's Si": 3.41}, "bader_charge_of_the_bound_molecule_e": 0.0, "binding_energy_eV": {"r²SCAN+rVV10": -0.09, "rev-vdW-DF2": -0.11, "optB88-vdW": -0.15, "HSE06-D3(BJ)": -0.12, "ωB97M-V": -0.11, "spread": "0.06 eV"}, "vibrations": "calculated", "desorption": {"log10_prefactor_per_second_at_400_C": 12.0, "log10_rate_constant_per_second": {"r²SCAN+rVV10": [12.2, 12.2, 12.1], "rev-vdW-DF2": [12.1, 12.1, 12.0], "optB88-vdW": [11.6, 11.7, 11.8], "HSE06-D3(BJ)": [11.9, 12.0, 12.0], "ωB97M-V": [12.0, 12.1, 12.0], "spread": [0.6, 0.3]}}}, "fastest_reaction_by_r²SCAN+rVV10_at_400_C": {"equation": "MoOF₃* + H₂ → MoHOF₂* + HF", "sort": "transfer of its hydrogen to the fragment's F", "lengths_at_its_top_Å": {"H–H, parting": 0.94, "H–F, forming": 1.21, "Mo–H, forming": 1.88}, "reaction_energy_with_the_by_product_in_the_gas_eV": {"r²SCAN+rVV10": 1.4, "rev-vdW-DF2": 1.32, "optB88-vdW": 1.38, "HSE06-D3(BJ)": 1.09, "ωB97M-V": 1.11, "spread": "0.31 eV (22%)"}, "vibrations": "calculated", "log10_prefactor_per_second_at_400_C": 9.5}, "other_reactions": [{"equation": "MoOF₃* + H₂ → MoHF₃(OH)*", "r²SCAN+rVV10": {"reaction_energy_eV": 1.19}, "notes_on_the_results": {"doubts": ["At 400 °C its product mostly falls back."]}}]}}, "comparison": {"about": "These are calculated steps on ideal slabs, and no forecast of whether or where a film grows, even where the methods agree. A rule that we built on such steps called 22 of 50 published cases of selective deposition rightly (44%), where always saying “no selectivity” gets 25. What follows comes from the same states as the rates above. The precursor's uptake is how often an empty site gains it for at least a second. Where the bound molecule stays that long, every collision is assumed to count, less any that a calculated saddle before that state turns back. Otherwise it's the collisions times the chance of its likeliest reaction that leaves its central atom there. It has a range where a product can fall back or carry that atom off, or where the whole molecule, if it ignored its neighbours, would fill most sites but leaves within a second, as the further step that uses that state up takes a second or no time. Where r²SCAN+rVV10 has a by-product leave within that second, its calculated exit is the further step, and gives no range.", "log10_of_the_precursor's_uptake_on_oxidised Co_over_that_on_SiO₂": {"r²SCAN+rVV10": [0.0], "rev-vdW-DF2": [0.7, 1.5, "-0.9 to 2.1"], "optB88-vdW": [0.1, "-0.3 to 1.5"], "HSE06-D3(BJ)": [0.2, 1.0, "-0.8 to 1.6"]}, "at_400_C": "By r²SCAN+rVV10, on oxidised Co the precursor binds by 2.9 eV and stays, and is assumed to be taken up at every collision, which is an upper limit, as any barrier on its way in is left out. On oxidised Co the face has to rearrange to reach its bound state. On SiO₂ the precursor is taken up by reacting (O–H* + MoOF₄ → O–MoOF₃* + HF), at about 10^4 s⁻¹. Its calculated uptake is within tenfold on the two by r²SCAN+rVV10 and optB88-vdW, but at least tenfold faster on oxidised Co by rev-vdW-DF2 and HSE06-D3(BJ). It's over 1 s⁻¹ on both by all 4 methods."}, "run_times": {"about": "Measured hours of all the calculations that this pair draws on, most of which other records share. A card is a GPU.", "programs": ["dft", "dft", "PET-MAD-S 1.6.0", "PET-OMat-S 1.0.0", "simple-dftd3 1.7"], "r²SCAN+rVV10": {"core_hours": 1524.36, "card_hours": 1.16}, "rev-vdW-DF2": {"core_hours": 44.58}, "optB88-vdW": {"core_hours": 72.15}, "HSE06-D3(BJ)": {"core_hours": 294.06, "card_hours": 0.23}, "ωB97M-V": {"core_hours": 12.84, "card_hours": 0.14}, "searches, and other runs": {"core_hours": 309.79, "card_hours": 0.31}}}